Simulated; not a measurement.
{"formula": "Sr7CaPt2O12", "space_group": "R32", "property": "spin–orbit splittings at the band edges", "method": {"name": "r²SCAN with spin–orbit coupling", "program": "dft", "known_error": "In our tests on 11 semiconductors with no atom heavier than tellurium, r²SCAN's split-off energies were typically 5% under the measured ones (in Carrier and Wei, arXiv:cond-mat/0403409), while its gaps are usually too narrow, and its spin splittings have had only one test against measurement (Sakano et al., arXiv:1205.3005)."}, "notes": ["The bands, and so the gap, were made self-consistent with spin–orbit coupling, with no atom moved.", "Coordinates of k are in the reciprocal axes of the conventional cell.", "The remaining notes are on the crystal's structure and ground state.", "In our tests on compounds of Rh, Ir, Pd, Pt or Au with oxygen or a halogen, the gap in r²SCAN was typically 30 to 50% narrower than HSE06's, which may itself be too wide."], "caution": "Some of these results are doubtful; see the notes after them.", "structure": {"cell": {"a": 9.743, "c": 11.711}, "sites": [["Sr", "3a", 0, 0, 0], ["Sr", "9d", 0.3672, 0, 0], ["Sr", "9e", 0.635, 0, 0.5], ["Ca", "3b", 0, 0, 0.5], ["Pt", "6c", 0, 0, 0.2536], ["O", "18f", 0.0256, 0.1838, 0.1513], ["O", "18f", 0.0254, 0.8441, 0.6425]], "relaxed_in": "r²SCAN", "starting_structure": "a guess, made by putting other elements into another crystal's structure, and relaxing or resizing it with learned potentials"}, "values": {"r²SCAN_gap_without_the_coupling_eV": 2.74, "r²SCAN_gap_with_the_coupling_eV": 2.71, "valence_top_at": "Γ", "conduction_bottom_at": "near k = (0, 0, 0.13)", "valence_spin_splitting_meV": 0, "valence_spin_splitting_coefficient_α_eV_Å": "under 0.05", "conduction_spin_splitting_meV": 5, "conduction_spin_splitting_coefficient_α_eV_Å": "under 0.05"}, "ground_state": {"method": "r²SCAN", "program": "dft", "energy_above_hull_meV_per_atom": 2, "magnetic_order": "none"}, "notes_on_the_results": {"notes": ["Without the coupling, the valence edge at Γ has three levels within 361 meV. With it, the second pair of levels there lies 267 meV lower than the first, and the third 514 meV lower. The closest fit to one threefold level has a split-off energy of 292 meV. That doesn't count as a value, since levels so far apart may be unrelated, and fit by chance.", "Without the coupling, the conduction edge isn't a threefold level that lies clear of the other bands, so it gets no split-off energy.", "Spins at the valence edge: the band's two branches lie within 1 meV of each other. Near Γ they have no splitting that is linear in k, or one with a coefficient under 0.05 eV Å. The fit gives about 0.026, which is too small to be resolved here.", "Spins at the conduction edge: the band's two branches lie 5.3 meV apart. The edge lies 0.067 Å⁻¹ from Γ, where time reversal makes them meet, and 1.4 meV lower than the band there. Near Γ they have no splitting that is linear in k, or one with a coefficient under 0.05 eV Å. The fit gives about 0.041, which is too small to be resolved here."]}, "run_times": {"this_property": ["r²SCAN+SOC single point with band energies (22 atoms, 32 k-points, with a search for the band edges over many further k-points): 73 s on 16 vCPUs (AMD EPYC)."]}}